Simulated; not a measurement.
{"formula": "SrCa3Hf4O12", "space_group": "Pm", "property": "point defect", "of": {"defect": "Li on Sr's site"}, "method": {"name": "r²SCAN supercell at one k-point, searched from several starting structures in PBEsol, corrected for its size, and set against HSE06's band edges", "program": "VASP 6.6.1, with our DFT code for the band edges and the permittivity, and pydefect 0.10.1 for the correction", "known_error": "Twenty-four acceptors' levels were 0.26 eV from measured ones on average, and mostly too deep, and localised holes were up to 0.8 eV too deep; formation energies were 0.5 eV off for Schottky and Frenkel pairs, nearly all in halides, and a like calculation of neutral oxygen vacancies was 0.8 eV off."}, "notes": ["Charges from +3 to −1 were calculated, in a supercell of 80 atoms whose images lie 11.2 Å apart. There, at one mean-value k-point, away from Γ, VASP relaxed 16 defect structures with PBEsol, and then, with r²SCAN, the best at each charge that the defect held. A relaxation stops, often at its first step in the second functional, once it is predicted to gain under 4 meV more in the first or 8 meV in the second, and that gain is counted. One that runs out of steps may have up to 50 meV left. The size correction (after Kumagai and Oba) uses a static permittivity of 24 to 37 by axis.", "The remaining notes are on the crystal's structure and ground state.", "The gap in r²SCAN is typically 20 to 30% too narrow, by our tests."], "caution": "Some of these results are doubtful; see the notes after them.", "values": {"host_band_gap_eV": 6.07, "stable_charges": [1, 0, -1], "further_charges_may_be_stable": true, "transition_levels": [{"charges": "+1/0", "above_valence_band_eV": null, "below_conduction_band_eV": null}, {"charges": "0/-1", "above_valence_band_eV": 0.92, "below_conduction_band_eV": 5.16, "kind": "hole localised at the defect"}], "formation_energy_with_fermi_level_at_valence_band_top_eV": {"+1": 1.63, "0": 1.92, "-1": 2.83}, "formation_energy_with_fermi_level_in_mid_gap_eV": -0.2, "growth_for_these_energies": {"favours_the_defect": "most", "chemical_potentials_from_elements_at_0_K_eV": {"Li": -2.77, "Sr": -5.75}, "in_equilibrium_with": ["the phases into which the crystal would decompose, in its place", "O₂ gas at 1000 K and 1 bar", "solid SrHfO₃ from the Materials Project", "solid HfO₂ from the Materials Project", "solid Li₂HfO₃ from the Materials Project"]}, "unpaired_electrons": {"+1": 0, "0": 1, "-1": 0}, "capture_of_a_carrier": {"charge_before": 0, "captures": "electron", "zero_phonon_line_eV": 5.16, "relaxation_energy_eV": 1.22, "mean_phonon_energy_meV": 47, "huang_rhys_factor": 25.8, "classical_barrier_to_nonradiative_capture_eV": 3.18, "emission_peak_if_radiative_eV": 3.94, "emission_width_at_300_K_eV": 0.66}}, "structure": {"cell": {"a": 5.61, "b": 8.022, "c": 5.752, "beta": 89.91}, "sites": [["Sr", "1a", -0.0015, 0, -0.0039], ["Ca", "1a", 0.4754, 0, 0.5063], ["Ca", "1b", 0.4986, 0.5, 0.415], ["Ca", "1b", 0.9782, 0.5, 0.9064], ["Hf", "2c", 0.4884, 0.2531, 0.9591], ["Hf", "2c", 0.9896, 0.2522, 0.4565], ["O", "1a", 0.5664, 0, 0.9201], ["O", "1a", 0.8894, 0, 0.4405], ["O", "1b", 0.0891, 0.5, 0.4894], ["O", "1b", 0.3858, 0.5, 1.0015], ["O", "2c", 0.1965, 0.2093, 0.7491], ["O", "2c", 0.2914, 0.1982, 0.2582], ["O", "2c", 0.6947, 0.3063, 0.6648], ["O", "2c", 0.7904, 0.3024, 0.1591]], "relaxed_in": "r²SCAN", "starting_structure": "a calculated one from the Materials Project"}, "ground_state": {"method": "r²SCAN", "program": "our DFT code", "energy_above_hull_meV_per_atom": 8, "magnetic_order": "none"}, "notes_on_the_results": {"notes": ["Aligned by the mean electrostatic potential, HSE06's valence-band top lies 0.73 eV below r²SCAN's, and its conduction-band bottom 0.32 eV above r²SCAN's, whose gap is 5.02 eV with the supercell's settings. These values leave out spin–orbit coupling, which narrows the ground state's gap by 0.08 eV. Unless it is said below, a deep level stays put while those edges move, so its depth changes by that edge's shift.", "The level (+1/0) isn't settled, since if the localised hole comes out too deep, it comes out too near the valence band. The crossing (+1/−1) doesn't depend on that, and lies 0.60 eV above the valence-band top. At the level (0/−1) the hole is localised on a single O (one with 1 Ca, 2 Hf and 1 Sr neighbours). Its energy is taken from the orbital that it empties, in the distorted cell with that orbital filled, since r²SCAN would spread it out, and moves with the valence-band top from r²SCAN to HSE06.", "At a charge of −1, it has 4 O at 2.06 to 2.29 Å, where Sr had 8 O at 2.46 to 2.85 Å (of which 5 O are now 3.33 to 3.62 Å away), and lies 0.9 Å off the site. At a charge of +1, it has 4 O at 1.95 to 2.95 Å, where Sr had 8 O at 2.46 to 2.85 Å (of which 4 O are now 3.20 to 3.61 Å away), and lies 0.7 Å off the site, and one O atom has moved 1.5 Å off its site, and two O have formed a bond of 1.52 Å. At a charge of 0 the defect has the localised hole. 76% of its orbital is on one O. The O's 2 bonds to Hf, of 2.05 Å, lengthen by 0.16 Å, its bond to Ca, of 2.37 Å, lengthens by 0.07 Å, and its bond to Sr, of 3.10 Å, lengthens by 0.16 Å.", "These energies put the crystal 8 meV per atom above its competing phases of other formulas, which is within the functional's error, so it is taken as level with them, which narrows the chemical potentials' range or fixes them.", "At a charge of 0 the defect can capture an electron from the conduction-band bottom, which frees 5.16 eV. The atoms then move, by 3.4 amu^½ Å in mass-weighted distance, and give 1.22 eV to phonons, so the emission peaks at 3.94 eV. Of that relaxation, 0.38 eV is the correction for the cell's size, mostly for the ions' polarisation beyond it. The motion and its forces are only those within the cell. By the forces that set off that motion, the phonons' mean energy is 47 meV, and so the Huang–Rhys factor is 26. That makes the band 0.57 eV wide at half its height in the cold, and 0.66 eV at 300 K. The two states' parabolas cross 3.2 eV up, which is the classical barrier to capture without light. Any error in HSE06's gap passes into these energies. Stiff modes rule the phonons' mean energy, so the Huang–Rhys factor is a lower bound. In our tests in GaN, this method's emission peaks were 0.15 to 0.9 eV too low.", "These further numbers aren't settled. A state at a charge of +2 isn't counted, since this method can't put a further, loosely held hole on the same footing as the trapped first one. If it is counted, then by r²SCAN's own states, at +3, +2, +1 and −1, without the trapped one, (+2/−1) lies 0.66 eV above the valence-band top.", "By this method a hole also traps itself in the perfect crystal, by 0.72 eV, so no more than the rest of its depth binds it to the defect.", "These numbers aren't settled, and are only for information. Counted from the valence-band top, the runs put the level (+1/0) at 0.29 eV.", "O₂ is taken as no richer than at 1000 K and 1 bar, and all else is at 0 K. With the Fermi level less than 3.24 eV below the conduction-band bottom its energy is below zero, so it would form until it had pushed the Fermi level back.", "The charge 0 may not be stable, since its hole moves with a band edge that may lie far beyond HSE06's. This Li has no valence electron left to give once the defect's charge is −1, so at +1 the further holes are on the host's atoms. Only the nearest neighbours are listed, so longer bonds may be left out. HSE06 often makes so wide a gap too narrow, by a few tenths of an eV or, in the widest, by over 2 eV, so levels may lie further from one edge or both than is given, and one just inside the true gap may be missed. The edges' error also passes into the formation energies of charged states, and of those with a shallow or localised carrier."]}, "run_times": {"this_property": ["Our DFT code, r²SCAN single point (20 atoms, 36 k-points): 23 s on 4 vCPUs (Intel Xeon).", "Our DFT code, HSE06 single point with band energies (20 atoms, 24 k-points, bands at 1 k-point): 90 s on 16 vCPUs (Intel Xeon).", "Our DFT code, r²SCAN single point with band energies (20 atoms, 84 k-points, bands at 4 k-points): 39 s on 4 vCPUs (Intel Xeon).", "Our DFT code, r²SCAN DFPT Γ-point phonons, permittivity and Born charges with their ground state (20 atoms, 36 k-points, further k-points of its own for the field's response): 93 s on 16 vCPUs (AMD EPYC).", "pydefect, finite-size charge corrections, 26 runs: 2 to 3 s each on 4 vCPUs (AMD EPYC), summing to 56 s.", "Its runs, timed or not, include those on the perfect crystal, and any on an element, but not those behind its hull of competing phases."]}}